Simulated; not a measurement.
{"case": "Te in place of Si at the interface of C54-TiSi₂(311) on Si(111)", "method": "The results below are calculated by density functional theory, and not measured. Each follows the name of its functional. The learned potential PET-MAD relaxed 306 starting structures. From its lowest, undistorted sites and displacements of the best, r²SCAN in our DFT code (PAW, 500 eV, Gaussian smearing of 0.1 eV) relaxed 26 to 0.02 eV/Å on a shifted 3×2 k-mesh, and gave the listed sites' values on 6×4. The slab has a dipole correction. Its two ends are held, at the distance that PET-MAD's relaxation or else the clean cell gave, unless r²SCAN's stress across it was over 0.3 GPa and so reset that. HSE06, also in our DFT code, ran on the whole cell at r²SCAN's structures. Its value is its difference from r²SCAN on 4×3, added to r²SCAN's. Taking that on 3×2 instead moves the energies and shifts that are given by up to 0.01 eV. For 4 of HSE06's sites our DFT code warned that a state with a gap or unpaired electrons might lie lower, which wasn't pursued. Band edges are the bulk crystal's in the same functional, placed in the cell by the potential at its atoms. For the lower density, only each region's lowest site, and any undistorted rival of a distorted one, were relaxed again by r²SCAN in a wider cell, with spin where they had it and values on 2×3. The meshes leave a change of under about 0.03 eV between the densities unresolved. A site has spin only where a moment is given. Nothing has spin–orbit coupling.", "check_against_measurements": "This method failed its check against measurements: r²SCAN missed 14 segregation and partition energies at silicides and germanides by 0.46 eV (root mean square), against 0.28 eV for guessing zero, though nearly all of those rest on one study each and about half weren't at equilibrium. Its shifts at the lowest site missed 22 measured changes in the effective barrier, mostly at unknown densities of dopant, by 0.26 eV, against 0.29 eV for guessing no change, and had the right sign for only 11 of the 15 that were 0.1 eV or more. No measurement tested the segregation energy from the semiconductor's interior, which site is lowest, the barriers themselves, or any value in HSE06 or at the lower density.", "numerical_checks": "In 24 cases at contacts, r²SCAN single points in VASP came within 0.08 eV of our DFT code's for one segregation energy each and any shift, and a finer k-mesh moved those by up to 0.04 eV. A longer search found no lower site for that energy but for a form of Se in Si that only a dense sheet can take. A slab thinner by a fifth moved four dopants' energies at one contact by up to 0.07 eV from the semiconductor's interior and 0.13 eV from the metal's.", "limits": "This is one ordered interface at 0 K, with one dopant atom in each cell. It has no steps, dislocations, vacancies, clusters or second phases, which can dominate a real sample, and nothing tests whether so much of the dopant would dissolve.", "interface": "Calculated figures here are r²SCAN's, unless another method is named. C54-TiSi₂ (space group Fddd, with a = 8.23, b = 4.78 and c = 8.52 Å before straining) is laid with its (311) face on Si(111), and its [−1 2 1] direction along the semiconductor's [1 0 −1]. The semiconductor has r²SCAN's own lattice, and the contact is strained to fit it, by +1.2% along that direction and +4.1% across it, with a shear strain of 0.7%. That leaves it under a mean tension of 6.1 GPa, which a relaxed film lacks. That stress lowers a dopant's energy inside the contact by about 0.19 eV for each 5 Å³ that it adds, and does the opposite for one that shrinks the crystal. This orientation was picked because it fits a small cell, and needn't be the one in which a real film grows. The Si ends in a plane of 6 Si. The next plane has 8 Si and 4 Ti, and the one over it 8 Si and 4 Ti. The bonds from the semiconductor to the contact, up to 1.2 times the sum of the covalent radii, are 10 Si–Ti of 2.58 to 3.19 Å and 5 Si–Si of 2.35 to 2.54 Å. The slab has 29 Å of the semiconductor under 14 Å of the contact. The contact's far face is held on the strained crystal's sites, and is bare. Hydrogen closes every bond of the semiconductor's far face. The learned potential PET-MAD searched over where each crystal ends and how the two lie, with single atoms of Ti and Si added or removed, and r²SCAN relaxed 10 of its lowest structures. The lowest of those was taken. Short anneals with that potential then found no lower arrangement of the same atoms. The search may have missed a lower structure, and kept only abrupt ones, so any mixing or further reaction of the two crystals is left out. The structure wasn't compared with a measured one.", "definitions": "The segregation energy is that of the cell with Te on the lowest site found at the interface, less that with it on the lowest found in one side's interior, both in place of Si. It is negative where the dopant prefers the interface, which reaches from about 4.6 Å under the boundary to 4.5 Å over it. The boundary is the height at which Si, below, meets C54-TiSi₂. The energies in sites count from that lowest site at the interface. Every cell is neutral and has one dopant, so in an interior too the dopants form a sheet. Its carriers can pass to the other side, 1 to 2 nm away, so that reference isn't a bulk crystal's at a set Fermi level. The shift is the doped cell's barrier for electrons less the clean cell's, from the electrostatic potential at the deep atoms of each side, so that it includes any band bending in the first 1 to 2 nm. The barrier for holes changes by as much the other way. A barrier lies between the Fermi level and a band edge of bulk Si, and is negative where the Fermi level is in that band. Te was also tried in place of Ti or as an interstitial, with DFT only where the potential put that near the lowest. Sites that replace different atoms are compared at the chemical potentials that the crystals Si and TiSi₂ set.", "warnings": ["In r²SCAN the fit leaves C54-TiSi₂ under a mean tension of 6.1 GPa, which can move a misfitting dopant's energy there by tenths of an eV from a relaxed film's.", "Some of these results are doubtful; see the notes after them."], "dopant_density_in_1e14_per_cm2": 1.3, "segregation_energy_eV": {"from the interior of Si": {"r2SCAN": -1.79, "HSE06": -1.9}, "from the interior of C54-TiSi₂": {"r2SCAN": -0.64, "HSE06": -0.58}}, "electron_barrier_shift_eV": {"r2SCAN": -0.14, "HSE06": -0.18}, "lowest_site_at_the_interface": {"relaxed_in": "r2SCAN", "place": "the second atomic layer of Si", "sort": "in place of Si", "height_over_the_boundary_A": -2.1, "neighbours": "4 Si at 2.54 to 3.10 Å and 1 Ti at 3.46 Å", "replaces_atom": 117}, "partition_energy_eV": {"inside C54-TiSi₂ less inside Si": {"r2SCAN": -1.15, "HSE06": -1.32}}, "barriers_eV": {"r2SCAN": {"clean": {"for electrons": 0.29, "for holes": 0.49}, "doped": {"for electrons": 0.15, "for holes": 0.63}}, "HSE06": {"clean": {"for electrons": 0.42, "for holes": 0.73}, "doped": {"for electrons": 0.24, "for holes": 0.91}}}, "at_a_lower_density_in_r2SCAN": {"dopant_density_in_1e14_per_cm2": 0.43, "segregation_energy_eV": {"from the interior of Si": -1.93, "from the interior of C54-TiSi₂": -0.69}, "electron_barrier_shift_eV": -0.04, "neighbours_at_the_interface": "4 Si at 2.55 to 3.13 Å and 1 Ti at 3.28 Å"}, "sites": [{"relaxed_in": "r2SCAN", "place": "the interior of Si", "sort": "in place of Si", "height_over_the_boundary_A": -13.7, "neighbours": "4 Si at 2.61 to 2.79 Å", "replaces_atom": 80, "counts_as_the_interface": false, "energy_eV": {"r2SCAN": 1.79, "HSE06": 1.9}, "raises_the_upper_ends_levels_against_the_lowers_by_eV": {"r2SCAN": 0.31}}, {"relaxed_in": "r2SCAN", "place": "the third atomic layer of Si", "sort": "in place of Si", "height_over_the_boundary_A": -4.0, "neighbours": "3 Si at 2.61 Å", "replaces_atom": 108, "largest_move_of_another_atom_A": 1.0, "counts_as_the_interface": true, "energy_eV": {"r2SCAN": 0.57, "HSE06": 0.62}, "electron_barrier_shift_eV": {"r2SCAN": -0.27, "HSE06": -0.39}}, {"relaxed_in": "r2SCAN", "place": "the second atomic layer of Si", "sort": "in place of Si", "height_over_the_boundary_A": -2.1, "neighbours": "4 Si at 2.54 to 3.10 Å and 1 Ti at 3.46 Å", "replaces_atom": 117, "counts_as_the_interface": true, "energy_eV": {"r2SCAN": 0.0, "HSE06": 0.0}, "electron_barrier_shift_eV": {"r2SCAN": -0.14, "HSE06": -0.18}}, {"relaxed_in": "r2SCAN", "place": "the first atomic layer of Si", "sort": "in place of Si", "height_over_the_boundary_A": -1.4, "neighbours": "3 Si at 2.59 to 2.64 Å and 1 Ti at 2.73 Å", "replaces_atom": 106, "counts_as_the_interface": true, "energy_eV": {"r2SCAN": 0.48}, "electron_barrier_shift_eV": {"r2SCAN": -0.14}}, {"relaxed_in": "r2SCAN", "place": "the first atomic layer of C54-TiSi₂", "sort": "in place of Si", "height_over_the_boundary_A": 0.8, "neighbours": "3 Ti at 2.71 to 2.78 Å and 2 Si at 2.72 to 2.80 Å", "replaces_atom": 132, "counts_as_the_interface": true, "energy_eV": {"r2SCAN": 0.23}, "electron_barrier_shift_eV": {"r2SCAN": 0.0}}, {"relaxed_in": "r2SCAN", "place": "the first atomic layer of C54-TiSi₂", "sort": "in place of Si", "height_over_the_boundary_A": 1.2, "neighbours": "2 Si at 2.65 to 2.72 Å and 4 Ti at 2.67 to 2.91 Å", "replaces_atom": 130, "counts_as_the_interface": true, "energy_eV": {"r2SCAN": 0.46}, "electron_barrier_shift_eV": {"r2SCAN": 0.02}}, {"relaxed_in": "r2SCAN", "place": "the first atomic layer of C54-TiSi₂", "sort": "in place of Si", "height_over_the_boundary_A": 1.2, "neighbours": "4 Ti at 2.69 to 2.82 Å and 1 Si at 2.70 Å", "replaces_atom": 147, "counts_as_the_interface": true, "energy_eV": {"r2SCAN": 0.4}, "electron_barrier_shift_eV": {"r2SCAN": 0.04}}, {"relaxed_in": "r2SCAN", "place": "the interior of C54-TiSi₂", "sort": "in place of Si", "height_over_the_boundary_A": 8.1, "neighbours": "5 Ti at 2.65 to 2.83 Å and 3 Si at 2.79 to 2.84 Å", "replaces_atom": 166, "counts_as_the_interface": false, "energy_eV": {"r2SCAN": 0.68}}, {"relaxed_in": "r2SCAN", "place": "the interior of C54-TiSi₂", "sort": "in place of Si", "height_over_the_boundary_A": 9.9, "neighbours": "5 Ti at 2.65 to 2.82 Å and 3 Si at 2.80 to 2.83 Å", "replaces_atom": 198, "counts_as_the_interface": false, "energy_eV": {"r2SCAN": 0.64, "HSE06": 0.58}}], "change_in_an_electrons_potential_energy": {"about": "In r²SCAN, with the dopant on that lowest site: the median over the other atoms in slices of 4 Å, against the deep atoms of Si.", "height_over_the_boundary_A": [-30, -27, -23, -18, -14, -10, -6, -1, 2, 6, 9, 14], "eV": [0.0, 0.0, 0.0, 0.0, 0.0, -0.01, -0.03, 0.06, 0.15, 0.14, 0.14, 0.14]}, "structures": {"about": "Cartesian positions in Å, both relaxed in r²SCAN. The doped one has the lowest site at the interface, and began from PET-MAD's relaxed structure. Atoms count from 1.", "cell": [[-7.6993, 0.0, 0.0], [1.9248, -10.0016, 0.0], [0.0, 0.0, 59.6042]], "boundary_z": 38.16, "held_atoms": [1, 2, 8, 9, 15, 16, 22, 23, 29, 30, 36, 37, 43, 44, 45, 46, 47, 48, 181, 182, 183, 184, 185, 186, 205, 206, 207, 208, 209, 210], "clean": ["Si -0.005 -6.665 7.995", "Si -5.780 -5.554 8.754", "Si -5.777 -5.553 11.109", "Si -3.852 -4.442 11.896", "Si -3.850 -4.442 14.253", "Si -1.925 -3.331 15.039", "Si -1.923 -3.331 17.396", "Si -1.930 -3.331 7.995", "Si -0.005 -2.219 8.755", "Si -0.002 -2.219 11.110", "Si -5.777 -1.108 11.897", "Si -5.774 -1.108 14.254", "Si -1.925 -9.999 15.041", "Si -1.922 -9.998 17.399", "Si -3.855 -6.665 7.995", "Si -1.930 -5.553 8.755", "Si -1.927 -5.553 11.110", "Si -0.002 -4.443 11.897", "Si 0.000 -4.442 14.254", "Si -5.774 -3.331 15.040", "Si -5.772 -3.331 17.397", "Si -5.780 -3.331 7.995", "Si -3.855 -2.220 8.755", "Si -3.852 -2.219 11.110", "Si -1.927 -1.108 11.897", "Si -1.925 -1.108 14.254", "Si 1.925 -9.999 15.040", "Si 1.927 -9.998 17.398", "Si 1.920 -9.999 7.996", "Si -3.855 -8.887 8.755", "Si -3.852 -8.887 11.110", "Si -1.927 -7.776 11.897", "Si -1.925 -7.776 14.254", "Si 0.000 -6.665 15.041", "Si 0.003 -6.665 17.399", "Si -1.930 -9.999 7.996", "Si -0.005 -8.887 8.755", "Si -0.002 -8.887 11.110", "Si -5.777 -7.776 11.897", "Si -5.775 -7.776 14.254", "Si -3.849 -6.665 15.040", "Si -3.847 -6.664 17.398", "H -0.006 -6.665 6.500", "H -1.930 -3.330 6.500", "H -3.855 -6.665 6.500", "H -5.780 -3.330 6.500", "H 1.920 -9.999 6.501", "H -1.930 -9.998 6.501", "Si 0.002 -2.221 18.182", "Si 0.005 -2.221 20.539", "Si -5.770 -1.110 21.323", "Si -5.767 -1.110 23.679", "Si -1.918 -10.000 24.461", "Si -3.841 0.002 26.814", "Si 0.009 -8.898 27.601", "Si 0.013 -8.905 29.954", "Si -5.770 -7.782 30.723", "Si 0.003 -8.887 18.186", "Si 0.005 -8.887 20.544", "Si -5.769 -7.776 21.330", "Si -5.766 -7.776 23.689", "Si -3.843 -6.662 24.479", "Si -3.843 -6.660 26.840", "Si -1.912 -5.556 27.627", "Si -1.909 -5.555 29.989", "Si 0.002 -4.428 30.797", "Si -3.847 -2.221 18.183", "Si -3.844 -2.221 20.540", "Si -1.919 -1.110 21.326", "Si -1.917 -1.111 23.683", "Si 0.009 0.000 24.467", "Si -7.688 -0.001 26.822", "Si -3.839 -8.890 27.604", "Si -3.837 -8.890 29.958", "Si -1.905 -7.797 30.741", "Si -3.847 -8.887 18.184", "Si -3.845 -8.887 20.542", "Si -1.921 -7.775 21.329", "Si -1.920 -7.774 23.686", "Si 0.007 -6.666 24.473", "Si 0.008 -6.667 26.831", "Si -5.773 -5.549 27.622", "Si -5.778 -5.544 29.981", "Si -3.842 -4.434 30.739", "Si -5.771 -5.554 18.186", "Si -5.769 -5.553 20.544", "Si -3.844 -4.442 21.332", "Si -3.841 -4.440 23.691", "Si -1.914 -3.332 24.478", "Si -1.910 -3.331 26.839", "Si 0.013 -2.216 27.630", "Si 0.019 -2.213 29.995", "Si -5.746 -1.100 30.770", "Si -1.922 -5.553 18.185", "Si -1.920 -5.552 20.543", "Si 0.005 -4.442 21.329", "Si 0.008 -4.442 23.688", "Si -5.767 -3.329 24.475", "Si -5.765 -3.327 26.835", "Si -3.836 -2.214 27.612", "Si -3.829 -2.212 29.968", "Si -1.910 -1.112 30.788", "Si -5.774 -7.790 33.065", "Si -3.840 -6.678 33.782", "Si -3.822 -6.613 36.098", "Si -1.895 -5.645 37.032", "Si -0.009 -4.413 33.170", "Si -5.750 -3.319 33.932", "Si -5.720 -3.273 36.301", "Si -3.899 -2.225 37.466", "Si -1.898 -7.793 33.095", "Si 0.013 -6.664 33.854", "Si 0.045 -6.677 36.198", "Si -5.753 -5.545 36.970", "Si -3.858 -4.438 33.085", "Si -1.975 -3.354 33.979", "Si -1.959 -3.311 36.371", "Si 0.027 -2.187 37.013", "Si -5.744 -1.105 33.135", "Si -3.814 -0.003 33.952", "Si -3.743 -0.004 36.336", "Si 0.174 -8.879 37.071", "Si -1.901 -1.131 33.165", "Si -5.744 -9.991 33.901", "Si -5.620 -9.974 36.257", "Si -3.748 -8.755 37.034", "Ti -0.585 -0.309 39.518", "Ti -2.727 -4.400 39.128", "Si -2.671 -1.862 39.653", "Si -5.151 -3.692 39.618", "Si -0.505 -2.902 39.192", "Si -5.870 -1.144 39.292", "Ti -2.636 -8.344 41.699", "Ti -6.647 -2.582 41.297", "Si -4.844 -9.995 41.819", "Si -1.324 -1.669 41.788", "Si -4.409 -0.908 41.263", "Si -0.223 -9.242 41.332", "Ti 1.183 -6.410 44.045", "Ti -2.875 -0.623 43.548", "Si -1.046 -8.055 44.082", "Si -3.338 -9.756 44.017", "Si 1.277 -8.969 43.523", "Si -4.125 -7.315 43.566", "Ti 0.369 -5.284 39.558", "Ti -1.804 -9.588 38.938", "Si -1.866 -6.865 39.484", "Si -4.200 -8.688 39.406", "Si 0.282 -7.881 39.244", "Si -4.886 -6.035 39.141", "Ti -3.541 -3.333 41.757", "Ti -5.676 -7.571 41.178", "Si -5.774 -5.000 41.865", "Si -0.390 -6.683 41.729", "Si -3.433 -5.894 41.279", "Si -1.154 -4.240 41.383", "Ti 0.225 -1.395 44.049", "Ti -1.895 -5.629 43.549", "Si -2.006 -3.050 44.100", "Si -4.299 -4.763 44.017", "Si 0.313 -3.971 43.532", "Si -5.082 -2.299 43.587", "Ti -2.744 -4.474 46.310", "Ti -4.871 -8.693 45.804", "Si -4.969 -6.126 46.361", "Si 0.439 -7.808 46.278", "Si -2.665 -7.044 45.759", "Si -0.352 -5.357 45.844", "Ti -6.671 -2.546 48.572", "Ti -1.094 -6.762 48.063", "Si -1.200 -4.192 48.609", "Si -3.480 -5.863 48.547", "Si -6.568 -5.115 48.041", "Si -4.277 -3.416 48.095", "Ti -2.899 -0.589 50.856", "Ti -5.016 -4.821 50.359", "Si -5.063 -2.253 50.893", "Si 0.284 -3.974 50.809", "Si -2.791 -3.169 50.309", "Si -0.483 -1.494 50.405", "Ti -4.902 -8.685 53.062", "Ti -1.255 -2.908 52.556", "Si -1.350 -0.335 53.104", "Si -3.643 -2.025 53.033", "Si -6.732 -1.256 52.513", "Si -2.514 -9.568 52.584", "Ti -1.781 -9.472 46.307", "Ti -5.828 -3.692 45.814", "Si -5.926 -1.121 46.362", "Si -0.515 -2.813 46.288", "Si -3.613 -2.041 45.768", "Si -1.316 -0.356 45.839", "Ti -5.710 -7.545 48.574", "Ti -2.056 -1.761 48.064", "Si -0.240 -9.191 48.608", "Si -4.445 -0.860 48.547", "Si -7.531 -0.113 48.039", "Si -3.319 -8.417 48.092", "Ti -1.937 -5.592 50.855", "Ti -4.053 -9.821 50.362", "Si -4.098 -7.254 50.894", "Si 1.243 -8.979 50.807", "Si -1.828 -8.170 50.308", "Si 0.481 -6.492 50.409", "Ti -5.864 -3.684 53.062", "Ti -0.293 -7.909 52.556", "Si -0.388 -5.336 53.104", "Si -2.681 -7.026 53.033", "Si -5.769 -6.257 52.513", "Si -3.476 -4.567 52.584"], "doped": ["Si -0.005 -6.665 7.837", "Si -5.780 -5.554 8.596", "Si -5.763 -5.550 10.952", "Si -3.837 -4.439 11.740", "Si -3.823 -4.436 14.098", "Si -1.897 -3.325 14.885", "Si -1.883 -3.322 17.243", "Si -1.930 -3.331 7.837", "Si -0.005 -2.219 8.597", "Si 0.012 -2.216 10.953", "Si -5.761 -1.105 11.741", "Si -5.748 -1.102 14.098", "Si -1.896 -9.993 14.886", "Si -1.883 -9.990 17.244", "Si -3.855 -6.665 7.837", "Si -1.930 -5.553 8.596", "Si -1.913 -5.550 10.952", "Si 0.013 -4.439 11.741", "Si 0.027 -4.436 14.099", "Si -5.746 -3.325 14.886", "Si -5.732 -3.322 17.245", "Si -5.780 -3.331 7.837", "Si -3.855 -2.220 8.596", "Si -3.838 -2.216 10.952", "Si -1.912 -1.105 11.740", "Si -1.898 -1.102 14.098", "Si 1.953 -9.993 14.884", "Si 1.967 -9.990 17.242", "Si 1.920 -9.999 7.837", "Si -3.855 -8.887 8.597", "Si -3.838 -8.884 10.953", "Si -1.912 -7.772 11.741", "Si -1.898 -7.770 14.099", "Si 0.029 -6.658 14.887", "Si 0.042 -6.656 17.246", "Si -1.930 -9.999 7.837", "Si -0.005 -8.887 8.597", "Si 0.011 -8.884 10.953", "Si -5.761 -7.772 11.741", "Si -5.748 -7.770 14.099", "Si -3.821 -6.658 14.886", "Si -3.808 -6.655 17.245", "H -0.006 -6.665 6.342", "H -1.930 -3.330 6.342", "H -3.855 -6.665 6.342", "H -5.780 -3.330 6.342", "H 1.920 -9.999 6.342", "H -1.930 -9.998 6.342", "Si 0.043 -2.210 18.030", "Si 0.057 -2.207 20.388", "Si -5.716 -1.096 21.175", "Si -5.703 -1.093 23.532", "Si -1.853 -9.983 24.319", "Si -3.766 0.024 26.676", "Si 0.087 -8.866 27.452", "Si 0.098 -8.856 29.804", "Si -5.683 -7.756 30.618", "Si 0.045 -8.879 18.032", "Si 0.058 -8.877 20.391", "Si -5.714 -7.764 21.178", "Si -5.700 -7.762 23.537", "Si -3.771 -6.652 24.323", "Si -3.755 -6.651 26.681", "Si -1.831 -5.541 27.484", "Si -1.817 -5.543 29.851", "Si 0.128 -4.428 30.606", "Si -3.806 -2.211 18.032", "Si -3.792 -2.208 20.390", "Si -1.866 -1.098 21.180", "Si -1.853 -1.095 23.540", "Si 0.075 0.016 24.323", "Si -7.612 0.019 26.682", "Si -3.764 -8.872 27.475", "Si -3.756 -8.868 29.836", "Si -1.823 -7.778 30.630", "Si -3.806 -8.878 18.030", "Si -3.793 -8.876 20.387", "Si -1.866 -7.765 21.172", "Si -1.852 -7.762 23.528", "Si 0.072 -6.649 24.313", "Si 0.084 -6.645 26.668", "Si -5.685 -5.541 27.445", "Si -5.671 -5.546 29.794", "Si -3.760 -4.420 30.575", "Si -5.730 -5.544 18.034", "Si -5.716 -5.541 20.394", "Si -3.790 -4.429 21.183", "Si -3.776 -4.426 23.543", "Si -1.848 -3.316 24.336", "Si -1.834 -3.314 26.700", "Si 0.092 -2.197 27.489", "Si 0.107 -2.191 29.856", "Si -5.661 -1.079 30.649", "Si -1.881 -5.544 18.032", "Si -1.868 -5.540 20.391", "Si 0.059 -4.428 21.178", "Si 0.072 -4.424 23.536", "Si -5.701 -3.313 24.326", "Si -5.688 -3.309 26.686", "Si -3.761 -2.194 27.471", "Si -3.749 -2.187 29.828", "Si -1.827 -1.061 30.612", "Si -5.678 -7.748 32.980", "Si -3.733 -6.642 33.716", "Si -3.777 -6.550 36.049", "Si -1.861 -5.697 37.123", "Si 0.189 -4.439 32.963", "Si -5.619 -3.284 33.826", "Si -5.678 -3.287 36.211", "Si -4.288 -2.031 37.667", "Si -1.812 -7.783 32.997", "Si 0.088 -6.650 33.781", "Si 0.066 -6.670 36.146", "Si -5.731 -5.539 36.935", "Si -3.754 -4.426 32.920", "Si -1.777 -3.309 33.503", "Te -1.942 -3.249 36.039", "Si 0.253 -2.062 37.107", "Si -5.653 -1.074 33.021", "Si -3.732 0.006 33.880", "Si -3.773 0.044 36.287", "Si 0.179 -8.874 37.018", "Si -1.803 -1.034 32.976", "Si -5.647 -9.959 33.807", "Si -5.592 -9.923 36.180", "Si -3.737 -8.684 36.971", "Ti -0.612 -0.314 39.525", "Ti -2.754 -4.449 39.180", "Si -2.700 -1.881 39.606", "Si -5.187 -3.699 39.625", "Si -0.559 -2.917 39.152", "Si -5.921 -1.154 39.201", "Ti -2.650 -8.353 41.721", "Ti -6.686 -2.568 41.277", "Si -4.858 -10.000 41.829", "Si -1.355 -1.667 41.779", "Si -4.465 -0.906 41.236", "Si -0.243 -9.256 41.325", "Ti 1.170 -6.413 44.046", "Ti -2.891 -0.625 43.546", "Si -1.059 -8.059 44.080", "Si -3.352 -9.756 44.019", "Si 1.268 -8.974 43.519", "Si -4.142 -7.321 43.574", "Ti 0.333 -5.299 39.524", "Ti -1.811 -9.577 38.930", "Si -1.891 -6.917 39.563", "Si -4.203 -8.701 39.369", "Si 0.280 -7.889 39.209", "Si -4.903 -6.036 39.118", "Ti -3.557 -3.343 41.743", "Ti -5.690 -7.584 41.158", "Si -5.811 -5.007 41.859", "Si -0.403 -6.698 41.721", "Si -3.478 -5.919 41.308", "Si -1.162 -4.246 41.388", "Ti 0.207 -1.400 44.046", "Ti -1.909 -5.637 43.548", "Si -2.020 -3.052 44.092", "Si -4.317 -4.769 44.008", "Si 0.298 -3.973 43.532", "Si -5.098 -2.302 43.575", "Ti -2.755 -4.475 46.304", "Ti -4.886 -8.696 45.810", "Si -4.980 -6.129 46.360", "Si 0.426 -7.813 46.277", "Si -2.672 -7.047 45.757", "Si -0.365 -5.363 45.842", "Ti -6.678 -2.548 48.572", "Ti -1.103 -6.765 48.062", "Si -1.208 -4.193 48.607", "Si -3.488 -5.865 48.546", "Si -6.578 -5.117 48.037", "Si -4.287 -3.417 48.091", "Ti -2.902 -0.591 50.857", "Ti -5.021 -4.823 50.359", "Si -5.068 -2.255 50.893", "Si 0.279 -3.978 50.808", "Si -2.795 -3.170 50.309", "Si -0.488 -1.495 50.407", "Ti -4.902 -8.685 53.062", "Ti -1.255 -2.908 52.556", "Si -1.350 -0.335 53.104", "Si -3.643 -2.025 53.033", "Si -6.732 -1.256 52.513", "Si -2.514 -9.568 52.584", "Ti -1.794 -9.476 46.306", "Ti -5.841 -3.696 45.808", "Si -5.940 -1.123 46.361", "Si -0.527 -2.813 46.285", "Si -3.627 -2.043 45.762", "Si -1.328 -0.362 45.840", "Ti -5.717 -7.548 48.573", "Ti -2.065 -1.764 48.063", "Si -0.247 -9.194 48.608", "Si -4.453 -0.863 48.547", "Si -7.541 -0.118 48.039", "Si -3.328 -8.418 48.092", "Ti -1.940 -5.594 50.855", "Ti -4.057 -9.823 50.363", "Si -4.101 -7.254 50.894", "Si 1.239 -8.980 50.806", "Si -1.833 -8.171 50.308", "Si 0.476 -6.493 50.408", "Ti -5.864 -3.684 53.062", "Ti -0.293 -7.909 52.556", "Si -0.388 -5.336 53.104", "Si -2.681 -7.026 53.033", "Si -5.769 -6.257 52.513", "Si -3.476 -4.567 52.584"]}, "notes_on_the_results": {"warnings": ["On some of the other sites r²SCAN's Fermi level reaches a band edge, which limits their shifts.", "A form of the main sites' sort that r²SCAN puts up to 0.1 eV lower was set aside, in which an atom beside Te bonds to one beside its copy in the next cell. Where such forms were tried in a wider cell of bulk-like Si, they didn't survive."]}, "run_times": ["r²SCAN relaxation in our DFT code, 30 runs (210 atoms): 242 to 668 s each on 16 vCPUs (AMD EPYC).", "search of the dopant's sites with the learned potential PET-MAD (210 atoms): 1,325 s on 16 vCPUs (AMD EPYC).", "r²SCAN single point in our DFT code, 22 runs (210 atoms): 112 to 651 s each on 16 vCPUs (AMD EPYC).", "HSE06 single point in our DFT code, 5 runs (210 atoms): 630 to 676 s each on 60 vCPUs (Intel Xeon).", "HSE06 single point in our DFT code, 5 runs (210 atoms): 208 to 350 s each on 32 vCPUs (AMD EPYC).", "r²SCAN relaxation in our DFT code, 4 runs (630 atoms): 1,237 to 1,731 s each on 60 vCPUs (Intel Xeon).", "r²SCAN single point in our DFT code, 4 runs (630 atoms): 330 to 991 s each on 60 vCPUs (AMD EPYC, Intel Xeon).", "run in our DFT code that needed a larger machine (630 atoms): 1,319 s on 60 vCPUs (Intel Xeon).", "r²SCAN band edges of a bulk crystal in our DFT code, 2 runs (2 atoms): 5 s each on 16 vCPUs (AMD EPYC).", "HSE06 band edges of a bulk crystal in our DFT code (2 atoms): 7 s on 16 vCPUs (AMD EPYC)."]}